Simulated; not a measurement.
{"formula": "CrPSeS3", "space_group": "C2/m", "property": "electric field gradients and quadrupole couplings", "method": {"name": "r²SCAN+rVV10", "program": "dft", "known_error": "In our tests on 74 crystals, none a known magnet or with a U, 83 quadrupole couplings lay typically 10% from the measured ones, but small ones can be far off, and in four salts with nearly degenerate d orbitals Fe's Mössbauer splittings were mostly 1.6 to 3 times too large."}, "notes": ["The gradients are for atoms at rest. Vzz is the tensor's principal value of largest size. A coupling is the size of eQVzz/h, for the isotope's tabulated quadrupole moment Q (Stone, IAEA, INDC(NDS)-0833, 2021). A site's number counts its element's sites in the structure's order.", "The gradients are those of the magnetic state, whose order, uneven filling of the orbitals or slight distortion can give a site a gradient or an asymmetry that the structure's symmetry forbids. Where it makes a site's atoms differ, the largest is given. An NQR line leaves out the hyperfine field of that order, which would split it.", "The remaining notes are on the crystal's structure and ground state.", "Without a U, the gap in r²SCAN+rVV10 of a compound with moments on an open d shell can be several times too narrow.", "r²SCAN+rVV10 can choose the wrong magnetic order, or give one to a crystal that really has none."], "caution": "Some of these results are doubtful; see the notes after them.", "structure": {"cell": {"a": 11.202, "b": 7.388, "c": 6.185, "beta": 90.9}, "sites": [["Cr", "4g", 0, 0.24, 0], ["P", "4i", 0.1979, 0, 0.837], ["Se", "4i", 0.3978, 0, 0.7947], ["S", "4i", 0.1262, 0, 0.1467], ["S", "8j", 0.1347, 0.2312, 0.7042]], "relaxed_in": "r²SCAN+rVV10", "starting_structure": "a calculated one from the Open Quantum Materials Database"}, "values": {"sites": {"Cr": {"Vzz_1e21_V_per_m2": -3.06, "asymmetry": 0.13, "isotope": "53Cr", "quadrupole_coupling_size_MHz": 11.1, "highest_NQR_line_MHz": 5.57}, "P": {"Vzz_1e21_V_per_m2": 2.41, "asymmetry": 0.96}, "Se": {"Vzz_1e21_V_per_m2": 37.6, "asymmetry": 0.23}, "S1": {"Vzz_1e21_V_per_m2": 14.4, "asymmetry": 0.14, "Vzz_axis": "at 13° to its shortest bond (to P)", "isotope": "33S", "quadrupole_coupling_size_MHz": 24.2, "highest_NQR_line_MHz": 12.1}, "S2": {"Vzz_1e21_V_per_m2": 17.0, "asymmetry": 0.53, "Vzz_axis": "towards a neighbouring P", "isotope": "33S", "quadrupole_coupling_size_MHz": 28.5, "highest_NQR_line_MHz": 14.9}}}, "ground_state": {"method": "r²SCAN+rVV10", "program": "dft", "energy_above_hull_meV_per_atom": 0, "magnetic_order": "antiferromagnetic"}, "notes_on_the_results": {"notes": ["By Löwdin's projections, S1's p orbital along the axis of Vzz holds 1.21 electrons, and the two across it 1.61 each on average; S2's p orbital along the axis of Vzz holds 1.18 electrons, and the two across it 1.68 each on average. These counts move charge from anions to cations, so they compare only between sites with like neighbours, and to about 0.03 electron. In our tests such counts followed large changes of a gradient, but not always those of about 10%.", "Where the asymmetry is near 1, Vzz's sign and axis say little."]}, "run_times": {"this_property": ["r²SCAN+rVV10 single point with electric field gradients (24 atoms, 72 k-points, spin-polarised): 34 s on 16 vCPUs (AMD EPYC).", "r²SCAN+rVV10 single point (24 atoms, 72 k-points, spin-polarised): 40 s on 16 vCPUs (AMD EPYC).", "Together these used 20 vCPU-minutes."]}}